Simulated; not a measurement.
{"formula": "C12H8N4O14Pr2", "space_group": "C2/c", "property": "relaxed structure and formation energy", "method": {"name": "r²SCAN+rVV10", "program": "our DFT code", "known_error": "On molecular and organic crystals with hydrogen in our tests, none with a Hubbard U, it put 14 formation energies 0.1 eV per atom below their measured enthalpies, and made volumes 5% too small, on average. Its competing phases and elements may have used any of our builds. Put on one zero, their energies agreed within 0.13 meV per atom in nine of ten, but about one magnetic run in fifty ended in another state."}, "notes": ["The hull is built from a list of measured and predicted phases of these elements, in the same method. Most of those were relaxed by a learned potential and then loosely by DFT, which in a few left the potential's cell as it was.", "The formation energy leaves out zero-point energy, which matters with so much hydrogen, and in our tests those of compounds rich in N–H bonds lay 0.06 to 0.19 eV per atom below their measured enthalpies.", "An organic compound can lie far above the hull and still keep, since its bonds change only over high barriers.", "The groups are judged by their atoms' distances, and leave out bonds to metals.", "A label such as C1 counts that element's sites, in the structure's order.", "Our list of phases has no other structure of this formula, so none was compared.", "Pr is calculated as trivalent, with its 4f electrons held in the core, so their moment and levels are left out. Its PAW file is pslibrary's, regenerated with an added f projector that was set by agreement with VASP.", "Holding 4f in the core leaves false steps in formation energy from one lanthanide to the next. In our tests against measurement, and relative to La₂O₃, the sesquioxides in plain r²SCAN are bound too weakly by 0.4 eV for each Pr, 0.25 for Nd and 0.1 for Sm, and too strongly by up to 0.1 for Tb to Er and 0.2 for Tm. Gd's and Lu's, with 4f in the valence, are 0.15 and 0.2 too weak on that scale. The steps are smaller in alloys. The energy above the hull mostly cancels these steps. A frozen 4f shell overstates the lanthanides' contraction. In our r²SCAN tests against measured cells, insulators' volumes were typically 2% too large with Pr or Nd and 1 to 2% too small with Dy to Tm, against 0.5% too large with Y, La or Lu. Pr's filled 4f level can really lie above the anions' bands, and narrow the gap greatly. Pr₂O₃'s measured optical gap is 3.9 eV (quoted by Boust et al., arXiv:2110.00400), while in our test HSE06 gave 5.3 with Pr's 4f shell frozen.", "The gap in r²SCAN+rVV10 is usually too narrow, unless a real 4f level lies inside it."], "values": {"formation_energy_eV_per_atom": -1.135, "energy_above_hull_meV_per_atom": 118, "band_gap_eV": 3.67, "gap_is_direct": true, "least_direct_gap_eV": 3.67, "density_g_per_cm3": 2.54, "volume_Å3_per_atom": 11.65, "magnetic_order_without_4f_moments": "none", "covalent_groups_of_non_metals_per_formula_unit": {"C2O4": 1, "C5H2N2O4": 2, "H2O": 2}, "dimensions_of_bonding": 2, "is_polar": false, "nearest_neighbours_Å": {"O–H": 0.98, "N–H": 1.03, "C–H": 1.08, "C–O": 1.25, "C–N": 1.32, "Pr–O": 2.4}, "neighbours": {"Pr": "7 O at 2.40 to 2.51 Å and 1 N at 2.68 Å", "C1, C5 and C6": "2 O at 1.25 to 1.27 Å (123 to 127° apart) and 1 C at 1.48 to 1.56 Å", "C2": "1 H at 1.08 Å and 2 N at 1.32 and 1.34 Å (N–C–N 111°)", "C3 and C4": "1 N at 1.37 Å and 2 C at 1.39 to 1.48 Å", "O1, O2, O3, O4, O5 and O6": "1 C at 1.25 to 1.27 Å and 1 Pr at 2.40 to 2.51 Å", "O7": "2 H at 0.98 and 0.99 Å (101° apart) and 1 Pr at 2.44 Å", "N1": "1 H at 1.03 Å and 2 C at 1.34 and 1.37 Å (C–N–C 109°)", "N2": "2 C at 1.32 and 1.37 Å (106° apart) and 1 Pr at 2.68 Å", "H1": "1 C at 1.08 Å", "H2": "1 N at 1.03 Å, facing 1 O at 1.82 Å (N–H···O 166°)", "H3": "1 O at 0.98 Å, facing 1 O at 1.86 Å (O–H···O 152°)", "H4": "1 O at 0.99 Å, facing 1 O at 1.70 Å (O–H···O 156°)"}, "lowest_mixture_of_other_formulas": [{"formula": "NH4HCO3", "space_group": "Pccn", "share_of_atoms": 0.375, "formation_energy_eV_per_atom": -0.965, "structure_is_from": "the Materials Project"}, {"formula": "Pr2(CO3)3", "space_group": "I2_13", "share_of_atoms": 0.35, "formation_energy_eV_per_atom": -2.436, "structure_is_by_analogy": true}, {"formula": "C", "share_of_atoms": 0.175}, {"formula": "N2", "space_group": "P4_2/mnm", "share_of_atoms": 0.05, "formation_energy_eV_per_atom": -0.047, "structure_is_from": "the Materials Project"}, {"formula": "C3H3O3N3", "space_group": "C2/c", "share_of_atoms": 0.05, "formation_energy_eV_per_atom": -0.711, "structure_is_from": "the Materials Project"}], "energy_above_that_mixture_meV_per_atom": 118}, "measured": ["Measured at an unlisted temperature: a = 22.010 Å, b = 6.793 Å, c = 13.362 Å and β = 106.03° (Lu et al., Crystal Growth & Design, 2010; COD 4501644). The relaxed volume is 2.9% smaller. In the measured cell, the relaxed fractional coordinates put every atom within 0.28 Å of its measured place.", "Measured: volume 12.00 Å³/atom (293 K, diffraction)."], "structure": {"cell": {"a": 21.189, "b": 6.823, "c": 13.26, "beta": 103.52}, "sites": [["Pr", "8f", 0.1497, 0.0681, 0.1184], ["C", "8f", 0.0035, 0.0729, 0.9564], ["C", "8f", 0.0899, 0.47, 0.2669], ["C", "8f", 0.133, 0.3845, 0.4284], ["C", "8f", 0.1388, 0.2331, 0.3612], ["C", "8f", 0.1575, 0.4212, 0.5408], ["C", "8f", 0.1699, 0.038, 0.3784], ["O", "8f", 0.046, 0.1098, 0.613], ["O", "8f", 0.0594, 0.1424, 0.9639], ["O", "8f", 0.1587, 0.4037, 0.0699], ["O", "8f", 0.1705, 0.0585, 0.7966], ["O", "8f", 0.1761, 0.2803, 0.6021], ["O", "8f", 0.1936, 0.026, 0.9673], ["O", "8f", 0.2348, 0.3899, 0.8026], ["N", "8f", 0.1014, 0.469, 0.8658], ["N", "8f", 0.112, 0.29, 0.2609], ["H", "8f", 0.0666, 0.4382, 0.7025], ["H", "8f", 0.0877, 0.3378, 0.8923], ["H", "8f", 0.2179, 0.3937, 0.7273], ["H", "8f", 0.2128, 0.2717, 0.8207]], "relaxed_in": "r²SCAN+rVV10", "before_relaxation": {"source": "a measured one from the Crystallography Open Database", "space_group": "C2/c", "cell": {"a": 22.01, "b": 6.793, "c": 13.362, "beta": 106.03}, "sites": [["Pr", "8f", 0.1465, 0.0794, 0.1163], ["C", "8f", 0.0012, 0.0764, 0.9566], ["C", "8f", 0.0894, 0.4738, 0.2637], ["C", "8f", 0.1302, 0.3794, 0.4263], ["C", "8f", 0.1354, 0.2321, 0.3586], ["C", "8f", 0.1542, 0.4098, 0.5401], ["C", "8f", 0.1651, 0.0346, 0.3748], ["O", "8f", 0.0482, 0.1057, 0.6122], ["O", "8f", 0.0537, 0.1567, 0.9671], ["O", "8f", 0.1573, 0.4167, 0.0727], ["O", "8f", 0.1721, 0.048, 0.7943], ["O", "8f", 0.1717, 0.2655, 0.599], ["O", "8f", 0.182, 0.0432, 0.9622], ["O", "8f", 0.2392, 0.385, 0.8074], ["N", "8f", 0.0999, 0.4702, 0.8635], ["N", "8f", 0.1112, 0.2941, 0.2572], ["H", "8f", 0.0695, 0.4488, 0.7066], ["H", "8f", 0.0893, 0.359, 0.8845], ["H", "8f", 0.217, 0.4, 0.7441], ["H", "8f", 0.223, 0.291, 0.834]]}}, "notes_on_the_results": {"notes": ["DFT reaches this structure both by itself and after a learned potential has taken the relaxation's first steps. No distortion of lower symmetry was looked for, except any that an order of spins or orbitals brings, so the crystal may be unstable against one.", "The strongest bonds, judged by their lengths, form layers, and the shortest contact between those is O–H at 1.70 Å. Between atoms other than H it is O–O at 2.63 Å.", "The formation energy is relative to double hcp Pr, graphite, O₂ molecules, N₂ molecules and H₂ molecules.", "The relaxed crystal is itself among the listed phases, and the Materials Project or the COD lists a sample in its space group.", "No moments survive from a start with parallel spins.", "The band gap is direct, at the zone-boundary point k = (1, 0, 0). Here k is in the reciprocal axes of the conventional cell."]}, "run_times": {"relaxation_and_ground_state": ["The learned potential PET-OMat, first guess at the structure, which DFT may not use (80 atoms): 28 s on 4 vCPUs (AMD EPYC).", "Our DFT code, r²SCAN+rVV10 single point, 2 runs (80 atoms, 12 k-points, spin-polarised): 20 s each on 16 vCPUs (AMD EPYC).", "Our DFT code, r²SCAN+rVV10 relaxation, 4 runs (80 atoms): from 14 s (12 k-points, 2 steps) to 58 s (12 k-points, 12 steps) on 16 vCPUs (AMD EPYC), summing to 2.0 min.", "Our DFT code, r²SCAN+rVV10 single point with band energies, 2 runs (80 atoms, 12 k-points): 15 s (bands at 5 k-points) and 32 s (bands at 37 k-points) on 16 vCPUs (AMD EPYC).", "Together these used 58 vCPU-minutes."]}}